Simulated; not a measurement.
{"formula": "Sr3Sc2Bi4", "space_group": "C2/m", "property": "Seebeck coefficient against doping and temperature", "of": {"carriers": "electrons"}, "method": {"name": "Boltzmann equation at a constant relaxation time, on r²SCAN's bands with spin–orbit coupling and without rVV10", "program": "The DFT code and BoltzTraP2 26.3.1", "known_error": "In our tests on 18 doped crystals with gaps under 1 eV in r²SCAN, it missed 76 measured coefficients by 24 μV/K in the median, and nine in ten by under 100. Our checks add no k-points between the lines that a note describes, so a value can occasionally be off by several times what they show, above all where many bands cross near an edge, as in a supercell."}, "notes": ["The undoped values hang on the gap, and the coefficient above all on the assumption that electrons and holes have the same relaxation time.", "Each mass is that of one parabolic band with as many electrons and the same conductivity or Seebeck coefficient. Those are of the electrons alone, and count the undoped crystal's own among them.", "The values without an axis are for grains of all orientations side by side. In so low a symmetry the axes are the conductivity's principal ones, which are found anew at each doping and temperature.", "While one sign of carrier conducts, the coefficient depends on how the relaxation time changes with energy, and not on its length. The second set of values has scattering in proportion to the density of states, which in doped crystals missed measurements by more, nearly always falling short, and sometimes had the wrong sign.", "Doping only moves the Fermi level in the static crystal's bands, which is crude at 10²¹ per cm³. Phonon drag and polarons are left out, and whether the crystal can be so doped or so heated isn't calculated.", "The remaining notes are on the crystal's structure and ground state.", "The ground state's two gaps alone don't show whether spin–orbit coupling has inverted the bands.", "Without spin–orbit coupling, the gap in r²SCAN+rVV10 of a compound of Pb, Bi or Po can be far wider than the real one, as it is in PbTe and Bi₂Te₃.", "With spin–orbit coupling a gap in r²SCAN+rVV10 is usually too narrow, unless the bands are inverted, so it needn't be nearer the real one than the gap without."], "caution": "Some of these results are doubtful; see the notes after them.", "values": {"net_doping_per_cm3": [1e+18, 1e+19, 1e+20, 1e+21], "seebeck_coefficient_microvolt_per_K": {"300 K": [-66, -444, -272, -95], "600 K": [143, 111, -177, -147], "900 K": [114, 108, 44, -156]}, "seebeck_coefficient_with_scattering_by_density_of_states_microvolt_per_K": {"300 K": [359, -283, -218, -60], "600 K": [227, 228, 96, -132], "900 K": [160, 160, 155, -86]}, "seebeck_coefficient_by_axis_microvolt_per_K": {"best conducting": {"300 K": [-21, -458, -292, -116], "600 K": [140, 108, -191, -165], "900 K": [95, 89, 21, -169]}, "second": {"300 K": [-285, -427, -239, -45], "600 K": [240, 223, -220, -90], "900 K": [204, 202, 167, -122]}, "third": {"300 K": [84, -425, -272, -87], "600 K": [-9, -47, -54, -130], "900 K": [27, 20, -47, -124]}}, "conductivity_over_relaxation_time_1e18_per_ohm_m_s": {"300 K": [0.029, 0.1, 0.97, 6.8], "600 K": [0.77, 0.72, 0.82, 5.0], "900 K": [2.4, 2.4, 2.1, 4.5]}, "conductivity_over_relaxation_time_by_axis_1e18_per_ohm_m_s": {"best conducting": {"300 K": [0.052, 0.17, 1.6, 13], "600 K": [1.5, 1.4, 1.6, 10], "900 K": [4.7, 4.6, 4.2, 9.6]}, "second": {"300 K": [0.021, 0.1, 0.95, 5.1], "600 K": [0.51, 0.46, 0.51, 2.9], "900 K": [1.7, 1.7, 1.3, 2.1]}, "third": {"300 K": [0.015, 0.04, 0.37, 2.6], "600 K": [0.3, 0.3, 0.36, 1.7], "900 K": [0.79, 0.78, 0.8, 1.6]}}, "undoped_seebeck_coefficient_microvolt_per_K": {"300 K": 190, "600 K": 146, "900 K": 114}, "undoped_seebeck_coefficient_with_scattering_by_density_of_states_microvolt_per_K": {"300 K": 411, "600 K": 226, "900 K": 160}, "undoped_seebeck_coefficient_by_axis_microvolt_per_K": {"best conducting": {"300 K": 229, "600 K": 144, "900 K": 95}, "second": {"300 K": 228, "600 K": 241, "900 K": 204}, "third": {"300 K": 6, "600 K": -5, "900 K": 28}}, "undoped_conductivity_over_relaxation_time_1e18_per_ohm_m_s": {"300 K": 0.032, "600 K": 0.78, "900 K": 2.4}, "undoped_conductivity_over_relaxation_time_by_axis_1e18_per_ohm_m_s": {"best conducting": {"300 K": 0.06, "600 K": 1.5, "900 K": 4.7}, "second": {"300 K": 0.021, "600 K": 0.52, "900 K": 1.7}, "third": {"300 K": 0.017, "600 K": 0.3, "900 K": 0.79}}, "undoped_carriers_of_each_sign_per_cm3": {"300 K": 8.9e+17, "600 K": 2.9e+19, "900 K": 1.2e+20}, "fermi_level_above_the_conduction_band_bottom_eV": {"300 K": [-0.14, -0.09, -0.02, 0.05], "600 K": [-0.18, -0.17, -0.11, 0.02], "900 K": [-0.2, -0.19, -0.16, -0.01]}, "conductivity_mass_in_electron_masses": {"300 K": [2.8, 2.8, 2.9, 4.1], "600 K": [4.6, 4.6, 4.7, 5.7], "900 K": [6.0, 6.0, 6.0, 6.7]}, "seebeck_mass_in_electron_masses": {"300 K": [3.8, 3.8, 3.8, 3.4], "600 K": [3.3, 3.3, 3.3, 3.0], "900 K": [3.0, 3.0, 3.0, 2.8]}, "highest_power_factor_over_relaxation_time_1e10_W_per_m_K2_s": {"300 K": 9.0, "600 K": 11, "900 K": 11}, "doping_at_that_power_factor_per_cm3": {"300 K": 3e+20, "600 K": 7e+20, "900 K": 1e+21}, "seebeck_coefficient_at_that_power_factor_microvolt_per_K": {"300 K": -180, "600 K": -172, "900 K": -156}, "gap_of_these_bands_eV": 0.24}, "structure": {"cell": {"a": 15.142, "b": 4.785, "c": 10.553, "beta": 124.25}, "sites": [["Sr", "2a", 0, 0, 0], ["Sr", "4i", 0.3657, 0, 0.2636], ["Sc", "4i", 0.3212, 0, 0.6505], ["Bi", "4i", 0.0877, 0, 0.4037], ["Bi", "4i", 0.3224, 0, 0.916]], "relaxed_in": "r²SCAN+rVV10", "starting_structure": "a calculated one from the Alexandria database"}, "ground_state": {"method": "r²SCAN+rVV10", "program": "dft", "energy_above_hull_meV_per_atom": 75, "magnetic_order": "none"}, "notes_on_the_results": {"notes": ["The undoped crystal's own electrons and holes change the coefficient by 10 μV/K or more up to 10¹⁹ per cm³ at 300 K, up to 10²⁰ at 600 K and up to 10²¹ at 900 K, and the second set's often at heavier doping and lower temperature too. Those values, of which some even have their sign reversed, hang on the gap, and on giving electrons and holes the same relaxation time. r²SCAN usually makes a gap too narrow.", "The bands have a gap of 0.24 eV, against a gap of 0.55 eV without spin–orbit coupling.", "Within 0.3 eV of their bottom, the conduction bands have minima at a point near k = (0.3, 0.37, 0.36) (2 valleys), at a point near k = (0.01, 0.51, −0.5) (2 valleys, 0.20 eV higher) and at the zone-boundary point k = (1, 0, 0) (one valley, 0.30 eV higher). Here k is in the reciprocal axes of the conventional cell. Valleys with a barrier of under 15 meV between them count as one. Where two bands cross, the interpolation can make the crossing look like a valley.", "The sums count the calculated bands' states within 1.2 eV of the band edges, with BoltzTraP2's limit on the Fermi function's argument (fd._FD_XMAX) set to 60. For the second set, our script finds the mean squared velocity at each energy in bins of 0.005 meV, on up to eight randomly shifted k-meshes.", "BoltzTraP2 interpolated the bands from 1,951 k-points that symmetry leaves distinct, and misses further points near the edges by about 1 meV. The crystal's lattice planes lie up to 8.7 Å apart, so each k-point near a band edge was put on a line of 16 across the zone, at right angles to those planes. As a check, the sums were repeated with lines of half as many, and with a Fourier series that is smoother from one line to the next, and on a coarser mesh of the interpolated bands, each time with other random shifts. That changes the given tables of Seebeck coefficients and conductivities by 1% or less, with a coefficient's size taken as at least 86 μV/K and at most 500.", "The highest power factor is sought among the dopings of 10¹⁷ to 10²¹ per cm³ that give the coefficient the carriers' own sign, and leave the Fermi level within 0.5 eV of the gap. At 900 K it is still rising at one of those limits."]}, "run_times": {"this_property": ["r²SCAN single point, 2 runs (9 atoms): 9 s (36 k-points) and 17 s (135 k-points) on 4 vCPUs (AMD EPYC).", "r²SCAN single point with band energies (9 atoms, 81 k-points, bands at 140 k-points): 12 s on 16 vCPUs (AMD EPYC).", "r²SCAN single point with band energies, 2 runs (9 atoms, 81 k-points): 16 s (bands at 15 k-points) and 21 s (bands at 45 k-points) on 4 vCPUs (AMD EPYC).", "r²SCAN+SOC single point with band energies, 2 runs (9 atoms, 60 k-points): 14 s (bands at 40 k-points) and 76 s (bands at 166 k-points) on 16 vCPUs.", "r²SCAN+SOC single point with band energies, 8 runs (9 atoms, 60 k-points): from 56 s to 6.9 min (both of those: bands at 224 k-points) on 16 vCPUs (Intel Xeon), summing to 27 min.", "BoltzTraP2, band interpolation and Boltzmann transport, 4 runs (9 atoms, 10 bands): from 10 s (979 irreducible k-points) to 46 s (1,951 irreducible k-points) on 4 vCPUs (AMD EPYC), summing to 1.8 min.", "BoltzTraP2, band interpolation and search for valleys (9 atoms, 10 bands, 166 irreducible k-points): 4 s on 4 vCPUs (Intel Xeon).", "Together these used 7.8 vCPU-hours."]}}